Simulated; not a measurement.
{"formula": "Ag6OF4", "space_group": "Cc", "property": "refractive index and optical absorption", "method": {"name": "r²SCAN by independent particles, moved to HSE06's gap, without excitons, local fields, phonons or spin–orbit coupling", "program": "dft", "known_error": "In our tests on 54 crystals with direct gaps over 1.2 eV, it missed the refractive index measured below the gap by 3% on average, while Abbe numbers were about a quarter too high, and absorption near the edge was often only half the measured."}, "notes": ["The onsets share the error of HSE06's gap. In our tests on 80 compounds of Cu or Ag, HSE06 missed the measured gap by 0.35 eV on average, and was usually too narrow.", "The remaining notes are on the crystal's structure and ground state.", "r²SCAN puts Cu's and Ag's filled d levels too high, so such a compound's gap is typically 1 to 2 eV too narrow, and can close."], "caution": "Some of these results are doubtful; see the notes after them.", "values": {"refractive_index_at_long_wavelengths": 2.48, "electronic_permittivity": 6.13, "refractive_index_at_589_nm": 2.76, "refractive_index_at_589_nm_by_polarisation": {"at 37° from a": 2.47, "at 49° from c": 2.98, "along b": 2.82}, "birefringence_at_long_wavelengths": 0.333, "birefringence_at_589_nm": 0.506, "abbe_number": null, "onset_of_direct_absorption_at_1_per_μm_eV": 1.27, "onset_above_band_gap_eV": 0.22, "onset_of_direct_absorption_at_10_per_μm_eV": 1.86, "direct_absorption_at_589_nm_per_μm": 19, "efficiency_of_an_ideal_solar_cell_0.5_μm_thick_by_direct_absorption_percent": 25.3}, "structure": {"cell": {"a": 10.208, "b": 6.476, "c": 10.427, "beta": 102.3}, "sites": [["Ag", "4a", 0, 0.0211, 0], ["Ag", "4a", 0.0783, 0.224, 0.7923], ["Ag", "4a", 0.0914, 0.3984, 0.5422], ["Ag", "4a", 0.1995, 0.1839, 0.3449], ["Ag", "4a", 0.3338, 0.1628, 0.0937], ["Ag", "4a", 0.4165, 0.2813, 0.7813], ["O", "4a", 0.4251, 0.4419, 0.1815], ["F", "4a", 0.1135, 0.2826, 0.1319], ["F", "4a", 0.2232, 0.4244, 0.896], ["F", "4a", 0.2711, 0.1613, 0.5775], ["F", "4a", 0.4061, 0.0185, 0.3689]], "relaxed_in": "r²SCAN", "starting_structure": "a calculated one from the Alexandria database"}, "ground_state": {"method": "r²SCAN", "program": "dft", "energy_above_hull_meV_per_atom": 58, "magnetic_order": "none"}, "notes_on_the_results": {"notes": ["Every transition is moved up by 0.82 eV, which makes the least direct gap 1.25 eV, as in HSE06. The band gap in HSE06 is 1.05 eV, and without phonons nothing is absorbed between the two.", "The transition across r²SCAN's least direct gap, at Γ, is weak: its Kane energy 2|p|²/m is 0.10 eV, as a mean over polarisations. No transition at that point up to 3.0 eV higher has a mean Kane energy of 1 eV.", "Some polarisation reaches 1 per μm at 1.25 eV, and at 1.40 eV all of them do, a spread of 0.15 eV. The first polarisation lies along b and the last nearly perpendicular to the bc plane, 90° apart.", "Up to 8 eV, the mean ε₂, smoothed by 0.1 eV, has peaks of 4.5 at 2.2 eV, 3.6 at 4.0 eV and 3.7 at 5.6 eV.", "Light of 589 nm lies above the direct gap, so the index there is the real part of a complex one, which we haven't tested and which can change fast with the wavelength. The mean index doesn't rise from 656 nm to 486, where it is 2.82 and 2.38, so it has no Abbe number.", "Sunlight (AM1.5G) offers 45.8 mA/cm² above the band gap of 1.05 eV, of which a film 500 nm thick on a mirror, with no reflection at its front, absorbs 36.7 by direct transitions. With only the radiative loss of a perfect absorber with that gap, a film's efficiency would be 25.3%. That is as uncertain as the absorption near the edge.", "The shift exceeds the gap that it corrects, so the strength of the absorption near the edge is uncertain."]}, "run_times": {"this_property": ["HSE06 single point with band energies (22 atoms, 50 k-points, bands at 5 k-points): 81 s on 16 vCPUs (AMD EPYC).", "r²SCAN single point with independent-particle optics (22 atoms, 108 k-points, 219 bands, k·p interpolation between the k-points): 65 s on 16 vCPUs (AMD EPYC).", "r²SCAN single point with independent-particle optics (22 atoms, 108 k-points, 1 k-point for the optics, 26 empty bands): 33 s on 16 vCPUs (AMD EPYC).", "Together these used 48 vCPU-minutes."]}}